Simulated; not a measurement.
{"material": "amorphous As₅Te₄₉Se₄₆", "nominal_atomic_percent": {"As": 5.0, "Se": 46.0, "Te": 49.0}, "how_its_cells_were_made": "A learned potential (a NEP) cooled 6 melts of about 99 atoms (starting temperature 1200 K) at 0.7 K/ps, under 0.3 GPa, and another, PET-MAD, annealed them. VASP, in r²SCAN+rVV10 without spin, then relaxed each glass's atoms and volume at 0 K. The melts were cooled under a load, which was chosen to bring six trial glasses near their measured densities. So fast a quench leaves more disorder than a real glass has, and the composition may really crystallise or unmix.", "cell": "Number 4 of 6. One cell's values scatter about the glass's.", "atoms_in_the_cell": {"As": 6, "Se": 46, "Te": 49}, "structure": {"method": "A learned potential's quench, last relaxed in r²SCAN+rVV10 by our DFT code.", "cubic_cell_side_angstrom": 14.971, "positions_angstrom": {"As": [[14.9, 4.61, 1.14], [1.96, 0.23, 14.42], [1.29, 2.39, 8.76], [4.23, 2.78, 7.16], [9.8, 6.4, 2.43], [5.65, 0.42, 1.64]], "Se": [[6.35, 7.7, 7.46], [11.91, 14.3, 13.83], [3.5, 5.12, 6.88], [8.33, 7.56, 4.03], [14.55, 6.7, 2.34], [14.18, 9.83, 12.15], [0.7, 4.51, 9.76], [2.37, 4.44, 1.1], [3.47, 14.87, 2.48], [3.7, 11.69, 0.57], [0.43, 2.6, 6.48], [6.72, 13.59, 2.83], [5.04, 14.34, 13.08], [9.95, 8.5, 6.91], [9.17, 12.38, 5.63], [12.26, 6.14, 9.97], [8.68, 1.25, 13.93], [13.77, 8.98, 6.0], [14.15, 9.91, 2.7], [9.82, 10.81, 12.84], [4.9, 6.07, 8.52], [12.65, 10.81, 7.19], [3.25, 2.15, 5.09], [2.72, 8.69, 10.76], [11.92, 3.81, 3.43], [3.61, 2.45, 11.53], [12.56, 13.34, 1.98], [4.55, 7.92, 3.93], [11.41, 13.91, 8.31], [14.95, 1.29, 0.4], [1.84, 2.34, 13.16], [14.76, 5.36, 13.84], [2.66, 14.02, 7.87], [11.18, 8.3, 2.63], [6.61, 2.78, 6.64], [9.93, 4.49, 6.77], [13.03, 11.54, 10.86], [0.17, 12.77, 5.23], [0.7, 13.61, 13.06], [3.11, 10.36, 13.72], [8.0, 0.64, 9.81], [11.57, 3.13, 14.52], [6.27, 2.24, 3.11], [8.1, 4.21, 0.25], [3.51, 10.02, 8.88], [7.48, 10.35, 13.03]], "Te": [[12.65, 1.27, 3.0], [2.71, 8.01, 14.7], [11.64, 3.64, 10.47], [8.92, 6.67, 14.92], [9.24, 4.34, 11.7], [10.7, 9.52, 0.13], [1.36, 14.14, 10.67], [9.43, 13.76, 2.31], [5.58, 12.86, 10.99], [7.18, 2.98, 9.15], [0.25, 8.17, 10.56], [3.62, 5.06, 11.45], [12.4, 1.59, 12.5], [1.88, 11.0, 4.78], [13.87, 5.55, 8.12], [7.84, 11.09, 7.53], [12.88, 2.61, 6.95], [5.37, 11.54, 6.33], [5.8, 4.15, 1.47], [5.93, 6.14, 12.43], [9.73, 0.72, 7.84], [1.46, 12.73, 1.45], [14.32, 0.76, 9.48], [9.61, 3.34, 4.42], [6.92, 11.78, 0.1], [8.01, 14.59, 5.82], [8.59, 10.32, 1.79], [14.38, 11.96, 8.78], [9.57, 1.39, 1.83], [12.87, 11.85, 3.95], [8.41, 5.91, 9.56], [10.89, 9.47, 9.09], [0.29, 5.39, 4.37], [6.35, 6.22, 4.85], [0.52, 1.21, 2.92], [11.42, 6.48, 6.16], [6.21, 1.61, 12.93], [9.42, 13.79, 13.52], [5.66, 10.23, 3.93], [12.23, 0.1, 5.75], [12.22, 5.53, 14.08], [5.04, 14.41, 8.82], [14.67, 10.82, 0.43], [3.39, 14.5, 5.34], [5.31, 7.24, 14.97], [1.23, 9.22, 6.83], [8.86, 8.3, 10.82], [6.0, 9.33, 9.6], [2.94, 5.1, 3.53]]}}, "density": {"method": "The volume that VASP's r²SCAN+rVV10 gave after the learned potential's quench.", "known_error": "It was about 4% under the measured density in 32 chalcogenide glasses and films.", "g_per_cm3": 5.11}, "thermal_conductivity": {"method": "Calculated by the harmonic theory of Allen and Feldman, in r²SCAN+rVV10 without spin, by our plane-wave PAW DFT code. That relaxed the cell's atoms again at its volume, to 0.003 eV/Å, and found its force constants by perturbation theory, at 300 eV and Γ. They were interpolated to 4×4×4 wavevectors. The long-ranged forces of the Born charges are left out in this cell, where the filled and empty levels at that k-point, which may be a defect's, lie within 0.5 eV, and the levels there are smeared by 0.05 eV. A mode's diffusivity sums its couplings to the others by the heat flux, and we gave that sum's delta function a Gaussian's standard deviation of 0.28 meV, which is four spacings of the lower half of the modes. The modes have Bose–Einstein statistics, and the structure is frozen at every temperature. Anharmonicity, the long free paths of sound waves, any electrons' heat and a film's interfaces are left out.", "known_error": "It usually reads low, and it failed its check on changes. For about 35 chalcogenide glasses and films at room temperature, it gave a median of about 0.75 of the measured value, and 0.6 to 1.15 for eight in ten. Most bulk selenides read about 0.7, as did Ge₂Sb₂Te₅, the best-measured film, while one laboratory's films and two Te-rich glasses mostly read high. It followed the changes among bulk Ge–Ga–Se glasses, but among like tellurides it did worse than assuming none. Other temperatures are unchecked, and many such glasses soften or crystallise below 600 K.", "at_300_k_w_per_m_k": 0.129, "along_x_y_and_z_at_300_k_w_per_m_k": [0.138, 0.131, 0.119], "by_temperature_w_per_m_k": {"100 K": 0.122, "150 K": 0.126, "200 K": 0.128, "250 K": 0.129, "300 K": 0.129, "400 K": 0.13, "500 K": 0.13, "600 K": 0.13}}, "run_times": ["r²SCAN+rVV10 relaxation, perturbation theory and Allen–Feldman sums in our DFT code (101 atoms): 3,164 s on 16 vCPUs (AMD EPYC)."]}